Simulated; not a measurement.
{"formula": "Fe2NiAuN", "space_group": "P4/mmm", "property": "orbital make-up of the electronic states", "method": {"name": "r²SCAN, with Löwdin's projections of the states", "program": "our DFT code", "known_error": "In our tests on 61 crystals, our DFT code and VASP agreed within 0.05 eV on a centre and 1 point on a share nine times in ten, but another choice of orbitals often changes a share by 10 to 60% of itself, and typically moves a centre by 0.1 eV, or by 0.3 for an early metal's d and 0.7 for a metal's p."}, "notes": ["Our DFT code projects the states on free atoms' orbitals, made orthogonal by Löwdin's method, and our own script averages over energy, so counts and shares are approximate.", "A shell's centre is the mean energy of the middle 80% of its filled states, over all its element's atoms, and its marks are the means around their 10% and 90% points. Its count includes its share of the bonds, so a formally empty shell has one too.", "What a shell has below the lowest energy that is counted, as in the 2s bands of N, O and F, is left out, so its count can be short.", "Energies are from the Fermi level, and states are counted down to −12 eV. A shell may have gaps between its marks, so its centre is a mean and needn't be a level. Weight in a distant band can pull a mark far out, and the centre too.", "Densities of states are of both spins, and are converged to about 5%, except beside narrow peaks and in dips. Those at the Fermi level are averaged over about 0.1 eV, so beside a steep edge they take in its tail.", "The rest of the states lies in shells that aren't named, such as most elements' outer s, or in no orbital, as between the atoms. Most metals' empty p shells aren't projected on, so their neighbours' counts and shares take in part of that weight.", "These states are calculated without spin–orbit coupling, which would split Au 5d.", "The remaining notes are on the crystal's structure and ground state.", "r²SCAN can give a metal moments that are too large, or that the real one lacks, and can choose the wrong order."], "caution": "The crystal's structure or ground state is in some doubt; see the notes after the results.", "values": {"filled_shells": {"Fe 3d": {"electrons_per_atom": 6.5, "centre_eV": -3.17, "lower_mark_eV": -6.1, "upper_mark_eV": -0.7}, "Ni 3d": {"electrons_per_atom": 8.8, "centre_eV": -1.75, "lower_mark_eV": -4.5, "upper_mark_eV": -0.7}, "Au 5d": {"electrons_per_atom": 9.7, "centre_eV": -5.0, "lower_mark_eV": -6.1, "upper_mark_eV": -2.7}, "N 2p": {"electrons_per_atom": 4.4, "centre_eV": -6.36, "lower_mark_eV": -8.2, "upper_mark_eV": -2.6}}, "states_at_the_fermi_level_per_eV_per_atom": 0.39, "mean_states_per_eV_per_atom_in_ranges_from_the_fermi_level": {"−1.5 to 0 eV": 1.11, "−0.3 to 0 eV": 0.56, "0 to 0.3 eV": 0.33, "0 to 1.5 eV": 0.64}, "shares_at_the_fermi_level_percent": {"Fe 3d": 56, "Ni 3d": 24, "Au 5d": 5, "N 2p": 4, "the rest": 10}, "states_at_the_fermi_level_per_eV_per_atom_of_its_element": {"Fe 3d": 0.54, "Ni 3d": 0.47, "Au 5d": 0.099, "N 2p": 0.077}}, "structure": {"cell": {"a": 3.892, "c": 3.858}, "sites": [["Fe", "2e", 0, 0.5, 0.5], ["Ni", "1a", 0, 0, 0], ["Au", "1c", 0.5, 0.5, 0], ["N", "1b", 0, 0, 0.5]], "relaxed_in": "r²SCAN", "starting_structure": "a calculated one from the Alexandria database"}, "ground_state": {"method": "r²SCAN", "program": "our DFT code", "energy_above_hull_meV_per_atom": 5, "magnetic_order": "antiferromagnetic"}, "notes_on_the_results": {"notes": ["Within 1.5 eV of the Fermi level the density of states, per eV and atom and averaged over about 0.1 eV, is highest (2.00) at −1.45 eV. It stays above half of that from −1.98 to −0.73 eV, which reaches beyond those 1.5 eV. Within 1.5 eV of the Fermi level it is lowest (0.30) at +0.15 eV.", "The remaining notes are on the crystal's structure and ground state.", "In its magnetic order, a distortion strains the crystal by up to 2.7%, which is averaged out in the structure that is given."]}, "run_times": {"this_property": ["Our DFT code, r²SCAN single point with density of states (10 atoms, 8×8×8 k-mesh, 15×15×15 k-mesh for the density of states, spin-polarised): 42 s on 16 vCPUs (AMD EPYC)."]}}